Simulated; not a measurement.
{"property": "hyperfine couplings of a paramagnetic defect, as ESR and ENDOR would see them", "host": "wurtzite AlN", "formula": "AlN", "defect": "Fe on a site of Al", "symbol": "Fe_Al", "charge": -1, "spin_S": "2", "method": "Every coupling is calculated by DFT, and not measured, in the plane-wave PAW program VASP 6.6.1 (a patched build), with the tensors as in Szász, Hornos, Marsman and Gali (Phys. Rev. B 88, 075202). Each is under its method's name: the screened hybrid HSE06; DD-PBE0, an unscreened hybrid with a share of 1/ε∞ = 0.236 of exact exchange (with ε∞ from r²SCAN in our DFT code); the meta-GGA r²SCAN; or the GGA PBEsol. With less exact exchange a trapped carrier tends to spread further. The cell has 160 sites, on r²SCAN's lattice from our DFT code, with the Γ point alone, a cutoff of 400 eV and the PAW files Al_GW, Fe_pv and N. The starting structure and the spin came from an earlier search over sites, shapes and spins, in r²SCAN and HSE06 in our DFT code. HSE06 relaxed it at that spin, aiming at forces under 0.05 eV/Å. Each method was then made self-consistent at that one structure and spin, from HSE06's orbitals. To show the one k-point's error, which is probably smaller in the hybrids, PBEsol was also run on a 2×2×2 Monkhorst–Pack mesh. The contact term includes VASP's perturbative term for the core's polarisation at Fe and N, which VASP finds with a GGA's potential in every method. It leaves out the frozen core's polarisation at Al. No zero-field splitting is given, since this method can't give one for spins on heavier atoms or on separate anions. The calculation is scalar-relativistic, with no spin–orbit coupling, and so has no g shift and no orbital term. It has no vibrations either. Nuclear spins, moments and abundances are from EasySpin's table, after Stone (IAEA INDC(NDS)-0658 and 0650).", "lab_check": "For transition-metal guests' own nuclei, the method missed its check against 28 measured couplings: HSE06's median error in a coupling's size was 39%, with 8 within 30%. DD-PBE0's was 39%, r²SCAN's 51% and PBEsol's 48%. Even the 16 d³ and d⁵ ions of V to Fe, which have little orbital moment, were all too small in size in HSE06, by 30 to 57%. The 5 d⁷ and d⁸ ions of Co, Ni and Cu, whose orbital term is left out, were all too large, by 15 to 216%. For nuclei other than transition-metal guests' own, the method passed its check against 73 measured couplings of 45 centres: HSE06's median error in a coupling's size was 7%, with 65 within 30%. DD-PBE0's was 7%, r²SCAN's 10% and PBEsol's 19%. HSE06's median error in 16 measured quadrupole couplings' sizes was 8%, and 58 of 71 centres had the point group of their source's model. Signs weren't checked, and many of the measured values were read from abstracts or from others' tables. Another 8 measured centres have no finished calculation.", "known_error": "In tests in HSE06 on a few centres, the largest coupling of the atom with the most spin changed by up to 7% in a cell twice as large (5 centres, in SiC, AlN, Si₃N₄ and HfO₂), by up to 3% with a higher cutoff and finer grids (9 centres), and by under 1% when relaxed further (10). In the first two of those tests, weaker couplings changed by up to 11% and 6%. All of those were at the Γ point. For five more centres in smaller cells of InGaZnO₄, In₂O₃ and ZnO, three of them at a mean-value point, the higher cutoff and finer grids changed none by over 4%. In narrower gaps the spin reaches further, and the errors are larger: for Se⁺ in Si, in PBEsol, 512 sites on a mesh changed the nearest Si's coupling by about 20%, and a weaker one by over a factor of two. Each PAW file was tested on a few small radicals or free ions, against all-electron X2C in PySCF in the same functional, with the coupling's operator by our own code. Each isotope below has VASP's error in a for the worst test with s-like spin, and for the worst with pure p or d spin, whose a comes from polarisation alone, where there was such a test. Those errors are percentages of the all-electron HSE06 value, and a positive one lies on the side away from zero. With p or d spin, much of r²SCAN's and PBEsol's difference from HSE06 in a is this error in the core's treatment, so b and the atoms' spins compare the functionals more fairly. The field gradients weren't tested in that way. Quadrupole couplings of B, Zn, Ga, Ge and In may be somewhat off. Searching 61 defects again, with three times the random moves, found a lower state at 7 of their 183 stable charges (4%).", "definitions": "Couplings are for H = S·A·I, with the state's whole spin S, and include the sign of the isotope's magnetic moment. The isotropic part a is the contact term. The axial part b is half of the dipolar principal value of largest size, so an axial tensor has a + 2b along its axis and a − b across it. At g = 2, 28.0 MHz splits a line by 1 mT. Vzz is the electric field gradient's principal value of largest size, and η is |Vxx − Vyy|/|Vzz|. In the methods other than HSE06, b and Vzz are from the principal values whose axes lie nearest to HSE06's. An atom's spin is the net spin, in electrons, of all the space that is nearer to it than to any other atom, so a vacancy's is shared among its neighbours. The parts by angular momentum are those within its PAW sphere, which misses much of a diffuse orbital and can take in some of a neighbour's. Places are in Å from the defect's middle. They and the axes are in the Cartesian frame of the primitive cell below. A small v is a vacancy.", "notes": ["In PBEsol a level is partly filled, or a filled one lies above an empty one, so there the state isn't a gapped ground state at this spin.", "Spin lies in the d shell of Fe. Except in high-spin d⁵ and octahedral d³, the missing orbital term can change its couplings by up to a factor of three, or even their sign.", "The quadrupole coupling of Al may be somewhat too small, through its PAW file."], "structure_in_HSE06": {"in_words": "One Fe lies on a 4-fold site of Al, with 4 N at 2.02 to 2.08 Å.", "atoms_as_element_x_y_z_spin": ["Fe 0.00 0.00 0.00 3.62", "N 0.00 1.92 -0.61 0.07", "N -1.67 -0.99 -0.63 0.06", "N 1.67 -0.99 -0.63 0.06", "N 0.00 0.00 2.08 0.05"]}, "spin_on_all_atoms_by_element": {"HSE06": {"Al": 0.08, "Fe": 3.62, "N": 0.3}, "DD-PBE0": {"Al": 0.09, "Fe": 3.61, "N": 0.3}, "r²SCAN": {"Al": 0.09, "Fe": 3.52, "N": 0.39}, "PBEsol": {"Al": 0.13, "Fe": 3.38, "N": 0.49}, "PBEsol on the mesh": {"Al": 0.13, "Fe": 3.38, "N": 0.48}}, "isotopes": {"⁵⁷Fe": {"I": "1/2", "γ/2π_MHz/T": 1.379, "natural_abundance_percent": 2.119, "tests_on_radicals": {"with pure d spin": {"all_electron_a_in_HSE06_MHz": -40.0, "VASP's_error_percent": {"HSE06": -3, "r²SCAN": 23, "PBEsol": 2}}}}, "²⁷Al": {"I": "5/2", "γ/2π_MHz/T": 11.103, "Q_barn": 0.1466, "natural_abundance_percent": 100.0, "tests_on_radicals": {"with s-like spin": {"all_electron_a_in_HSE06_MHz": 640, "VASP's_error_percent": {"HSE06": -1, "r²SCAN": -5, "PBEsol": 0}}, "with pure p spin": {"all_electron_a_in_HSE06_MHz": -118, "VASP's_error_percent": {"HSE06": 4, "r²SCAN": 11, "PBEsol": -4}}, "VASP's_error_in_b_in_HSE06_percent": 0}}, "¹⁴N": {"I": "1", "γ/2π_MHz/T": 3.078, "Q_barn": 0.02044, "natural_abundance_percent": 99.632, "tests_on_radicals": {"with s-like spin": {"all_electron_a_in_HSE06_MHz": 127, "VASP's_error_percent": {"HSE06": 2, "r²SCAN": 13, "PBEsol": 5}}, "with pure p spin": {"all_electron_a_in_HSE06_MHz": 26.2, "VASP's_error_percent": {"HSE06": 6, "r²SCAN": 67, "PBEsol": 22}}, "VASP's_error_in_b_in_HSE06_percent": 3}}}, "about_the_shells": "No symmetry was imposed on the runs. The approximate point group has those of the crystal's operations that keep the nearby atoms within 0.07 Å (0.2 Å in a flexible network, if its bonds match), and the main spins and their couplings within 15%, in HSE06 or on a mesh if one was run. Spins and tensors are averaged over it, since the supercell and its k-point often have less symmetry than the defect. Where they split like nuclei by more than that, the group found is too low. A shell is the nuclei of one element that lie about as far from the defect's middle and whose principal values match within about 5% of the largest, by symmetry or by chance. Its values are their mean, and its place, neighbours and axis are those of one of them. Only the defect's own atoms, those with the most spin and the most strongly coupled are given, and none that lies nearly as close to the defect's image in the next cell. The values are for one frozen structure, whose spin can be gathered on fewer atoms than ESR finds. A real centre that hops or tunnels between like distortions shows their average, and one on another of the host's sites may differ.", "approximate_point_group": "Cs", "shells": [{"nucleus": "⁵⁷Fe", "count": 1, "role": "the defect's own and the one with the most spin in HSE06", "place_Å": "0.00 0.00 0.00", "neighbours": "4 N at 2.02 to 2.08 Å", "spin_on_each_atom": {"HSE06": 3.621, "DD-PBE0": 3.611, "r²SCAN": 3.521, "PBEsol": 3.378, "PBEsol on the mesh": 3.383}, "spin_in_its_sphere_in_HSE06": {"s": 0.022, "p": 0.065, "d": 3.427}, "isotropic_a_MHz": {"HSE06": -14.1, "DD-PBE0": -14.2, "r²SCAN": -10.1, "PBEsol": -11.5, "PBEsol on the mesh": -11.4}, "core's_part_of_a_in_HSE06_MHz": -29.3, "axial_b_MHz": {"HSE06": 5.75, "DD-PBE0": 5.73, "r²SCAN": 5.26, "PBEsol": 3.48, "PBEsol on the mesh": 5.2}, "principal_values_in_HSE06_MHz": [-19.9, -19.8, -2.62], "axis_of_b_in_HSE06": "0.00 0.90 0.44"}, {"nucleus": "²⁷Al", "count": 1, "place_Å": "0.00 1.79 -2.47", "from_the_nearest_atom_with_the_most_spin_Å": 3.05, "neighbours": "4 N at 1.86 to 1.90 Å", "spin_on_each_atom": {"HSE06": 0.006, "DD-PBE0": 0.006, "r²SCAN": 0.007, "PBEsol": 0.009, "PBEsol on the mesh": 0.01}, "spin_in_its_sphere_in_HSE06": {"s": 0.001, "p": 0.002, "d": 0.002}, "isotropic_a_MHz": {"HSE06": 3.08, "DD-PBE0": 3.16, "r²SCAN": 3.35, "PBEsol": 3.63, "PBEsol on the mesh": 4.33}, "axial_b_MHz": {"HSE06": 0.7, "DD-PBE0": 0.7, "r²SCAN": 0.69, "PBEsol": 0.71, "PBEsol on the mesh": 0.72}, "principal_values_in_HSE06_MHz": [4.48, 2.56, 2.2], "axis_of_b_in_HSE06": "0.00 -0.45 0.89", "quadrupole_coupling_eQVzz/h_MHz": {"HSE06": -2.29, "DD-PBE0": -2.29, "r²SCAN": -2.12, "PBEsol": -2.2, "PBEsol on the mesh": -2.11}, "η_in_HSE06": 0.28}, {"nucleus": "²⁷Al", "count": 2, "place_Å": "3.10 -0.03 0.01", "from_the_nearest_atom_with_the_most_spin_Å": 3.1, "neighbours": "4 N at 1.84 to 1.91 Å", "spin_on_each_atom": {"HSE06": 0.008, "DD-PBE0": 0.009, "r²SCAN": 0.01, "PBEsol": 0.013, "PBEsol on the mesh": 0.013}, "spin_in_its_sphere_in_HSE06": {"s": 0.001, "p": 0.002, "d": 0.002}, "isotropic_a_MHz": {"HSE06": 3.08, "DD-PBE0": 3.15, "r²SCAN": 3.55, "PBEsol": 3.74, "PBEsol on the mesh": 4.74}, "axial_b_MHz": {"HSE06": 0.64, "DD-PBE0": 0.64, "r²SCAN": 0.63, "PBEsol": 0.64, "PBEsol on the mesh": 0.65}, "principal_values_in_HSE06_MHz": [4.36, 2.63, 2.25], "axis_of_b_in_HSE06": "0.99 0.13 0.10", "quadrupole_coupling_eQVzz/h_MHz": {"HSE06": -4.39, "DD-PBE0": -4.39, "r²SCAN": -4.16, "PBEsol": -4.13, "PBEsol on the mesh": -4.04}, "η_in_HSE06": 0.41}, {"nucleus": "¹⁴N", "count": 1, "place_Å": "0.00 0.00 2.08", "from_the_nearest_atom_with_the_most_spin_Å": 2.08, "neighbours": "3 Al at 1.84 Å and 1 Fe at 2.08 Å", "spin_on_each_atom": {"HSE06": 0.055, "DD-PBE0": 0.056, "r²SCAN": 0.07, "PBEsol": 0.09, "PBEsol on the mesh": 0.089}, "spin_in_its_sphere_in_HSE06": {"s": 0.003, "p": 0.024}, "isotropic_a_MHz": {"HSE06": 2.4, "DD-PBE0": 2.4, "r²SCAN": 3.31, "PBEsol": 2.44, "PBEsol on the mesh": 2.49}, "core's_part_of_a_in_HSE06_MHz": -0.48, "axial_b_MHz": {"HSE06": 0.5, "DD-PBE0": 0.51, "r²SCAN": 0.59, "PBEsol": 0.62, "PBEsol on the mesh": 0.64}, "principal_values_in_HSE06_MHz": [3.39, 2.2, 1.59], "axis_of_b_in_HSE06": "0.00 -0.05 1.00", "quadrupole_coupling_eQVzz/h_MHz": {"HSE06": -0.23, "DD-PBE0": -0.23, "r²SCAN": -0.3, "PBEsol": -0.33, "PBEsol on the mesh": -0.36}, "η_in_HSE06": 0.42}, {"nucleus": "²⁷Al", "count": 1, "place_Å": "0.00 1.79 2.52", "from_the_nearest_atom_with_the_most_spin_Å": 3.09, "neighbours": "4 N at 1.84 to 1.91 Å", "spin_on_each_atom": {"HSE06": 0.005, "DD-PBE0": 0.005, "r²SCAN": 0.005, "PBEsol": 0.007, "PBEsol on the mesh": 0.007}, "spin_in_its_sphere_in_HSE06": {"s": 0.001, "p": 0.002, "d": 0.001}, "isotropic_a_MHz": {"HSE06": 2.03, "DD-PBE0": 2.08, "r²SCAN": 2.27, "PBEsol": 2.65, "PBEsol on the mesh": 2.75}, "axial_b_MHz": {"HSE06": 0.63, "DD-PBE0": 0.63, "r²SCAN": 0.62, "PBEsol": 0.63, "PBEsol on the mesh": 0.63}, "principal_values_in_HSE06_MHz": [3.28, 1.64, 1.17], "axis_of_b_in_HSE06": "0.00 0.69 0.72", "quadrupole_coupling_eQVzz/h_MHz": {"HSE06": -4.44, "DD-PBE0": -4.44, "r²SCAN": -4.24, "PBEsol": -4.16, "PBEsol on the mesh": -4.21}, "η_in_HSE06": 0.59}, {"nucleus": "²⁷Al", "count": 2, "place_Å": "1.55 2.69 0.01", "from_the_nearest_atom_with_the_most_spin_Å": 3.11, "neighbours": "4 N at 1.84 to 1.91 Å", "spin_on_each_atom": {"HSE06": 0.008, "DD-PBE0": 0.009, "r²SCAN": 0.01, "PBEsol": 0.013, "PBEsol on the mesh": 0.013}, "spin_in_its_sphere_in_HSE06": {"s": 0.001, "p": 0.001, "d": 0.002}, "isotropic_a_MHz": {"HSE06": 1.89, "DD-PBE0": 1.94, "r²SCAN": 2.18, "PBEsol": 2.91, "PBEsol on the mesh": 2.94}, "axial_b_MHz": {"HSE06": 0.59, "DD-PBE0": 0.59, "r²SCAN": 0.57, "PBEsol": 0.57, "PBEsol on the mesh": 0.56}, "principal_values_in_HSE06_MHz": [3.07, 1.44, 1.16], "axis_of_b_in_HSE06": "0.57 0.82 0.03", "quadrupole_coupling_eQVzz/h_MHz": {"HSE06": -4.47, "DD-PBE0": -4.48, "r²SCAN": -4.27, "PBEsol": -4.23, "PBEsol on the mesh": -4.13}, "η_in_HSE06": 0.4}, {"nucleus": "²⁷Al", "count": 2, "place_Å": "-1.56 -2.71 0.01", "from_the_nearest_atom_with_the_most_spin_Å": 3.13, "neighbours": "4 N at 1.84 to 1.91 Å", "spin_on_each_atom": {"HSE06": 0.007, "DD-PBE0": 0.007, "r²SCAN": 0.008, "PBEsol": 0.012, "PBEsol on the mesh": 0.011}, "spin_in_its_sphere_in_HSE06": {"s": 0.001, "p": 0.001, "d": 0.002}, "isotropic_a_MHz": {"HSE06": 1.54, "DD-PBE0": 1.58, "r²SCAN": 1.71, "PBEsol": 2.56, "PBEsol on the mesh": 2.36}, "axial_b_MHz": {"HSE06": 0.59, "DD-PBE0": 0.59, "r²SCAN": 0.58, "PBEsol": 0.57, "PBEsol on the mesh": 0.58}, "principal_values_in_HSE06_MHz": [2.73, 1.09, 0.8], "axis_of_b_in_HSE06": "0.48 0.87 -0.08", "quadrupole_coupling_eQVzz/h_MHz": {"HSE06": -4.67, "DD-PBE0": -4.67, "r²SCAN": -4.49, "PBEsol": -4.38, "PBEsol on the mesh": -4.46}, "η_in_HSE06": 0.4}, {"nucleus": "¹⁴N", "count": 2, "place_Å": "-1.67 -0.99 -0.63", "from_the_nearest_atom_with_the_most_spin_Å": 2.04, "neighbours": "3 Al at 1.84 to 1.85 Å and 1 Fe at 2.04 Å", "spin_on_each_atom": {"HSE06": 0.061, "DD-PBE0": 0.062, "r²SCAN": 0.08, "PBEsol": 0.101, "PBEsol on the mesh": 0.098}, "spin_in_its_sphere_in_HSE06": {"s": 0.002, "p": 0.028}, "isotropic_a_MHz": {"HSE06": 1.8, "DD-PBE0": 1.8, "r²SCAN": 2.76, "PBEsol": 1.76, "PBEsol on the mesh": 1.86}, "core's_part_of_a_in_HSE06_MHz": -0.56, "axial_b_MHz": {"HSE06": 0.45, "DD-PBE0": 0.45, "r²SCAN": 0.55, "PBEsol": 0.59, "PBEsol on the mesh": 0.57}, "principal_values_in_HSE06_MHz": [2.69, 1.66, 1.04], "axis_of_b_in_HSE06": "0.86 0.42 0.29", "quadrupole_coupling_eQVzz/h_MHz": {"HSE06": -0.1, "DD-PBE0": -0.1, "r²SCAN": -0.17, "PBEsol": -0.21, "PBEsol on the mesh": -0.26}, "η_in_HSE06": 0.55}], "agreement_between_methods": {"about": "Each is against HSE06. The overlap is 1 − Σ|s − s′|/Σ(|s| + |s′|) over all atoms, and is 1 where their spins are the same. The counts and the mean are over the shells above that have a principal value of 5 MHz or more in HSE06, and the mean is of the changes' sizes, in the principal value whose axis lies nearest to that of HSE06's largest. DD-PBE0 has nearly HSE06's share of exact exchange in this host, so their agreement is little test.", "DD-PBE0": {"overlap_of_the_atoms'_spins": 1.0, "shells_with_the_same_sign_of_a": "1 of 1", "mean_change_in_the_largest_principal_value_percent": 0}, "r²SCAN": {"overlap_of_the_atoms'_spins": 0.97, "shells_with_the_same_sign_of_a": "1 of 1", "mean_change_in_the_largest_principal_value_percent": 22}, "PBEsol": {"overlap_of_the_atoms'_spins": 0.94, "shells_with_the_same_sign_of_a": "1 of 1", "mean_change_in_the_largest_principal_value_percent": 25}}, "host_crystal": {"space_group": "P6_3mc", "primitive_cell_Å": ["3.1071 0.0000 0.0000", "-1.5536 2.6908 0.0000", "0.0000 0.0000 4.9789"], "supercell_matrix": [[-4, 0, 0], [1, -2, 2], [2, 5, 0]], "nearest_image_Å": 12.4}, "run_times": ["a rough start in PBEsol or PBEsol+U, an HSE06 relaxation, and the couplings in HSE06 and then in the three other methods, and in PBEsol on a mesh, in VASP (160 atoms): 1,950 s on 16 vCPUs (Intel Xeon)."]}